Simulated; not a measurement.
{"material": "amorphous SiO₂/largely crystalline HfO₂ with an oxide layer of 50% La and 50% Sr", "family": "dipole layers between amorphous silica and largely crystalline hafnia", "design": {"dopant": "La", "codopant": "Sr", "share": 50}, "added_cations_1e14_per_cm2": {"La": 3.63, "Sr": 3.63}, "method": "Learned potentials made this structure. NEP89 quenched the two films, and PET-MAD relaxed them, and then, with every mass set to 25 u, melted the middle of the stack at 5000 K, held it at 3200 K for 4.5 ps, cooled it to 1400 K in 9 ps and then to 100 K, and relaxed it. r²SCAN at 500 eV (PAW, Γ point, dipole correction) then relaxed it for up to 12 steps, towards 0.12 eV/Å. Atoms tagged 0 stayed where the potentials put them, and those tagged 2 moved as one body. The undoped stacks' and crystalline oxides' values were calculated beforehand in the DFT code, with the same PAW files. A threshold shift is the vacuum step of a blank, which is the same stack with a layer of HfO₂, less this stack's.", "check_against_measurements": "This method missed its check: for six elements, differences between mean shifts were 0.32 V off, where 0.25 was allowed and predicting no change gives 0.44. That supports a large change's direction, and not its size. The other quantities are unchecked. Measured with Sr alone, in other stacks: the most negative of five caps of unknown dose (Kirsch et al., Applied Physics Letters, 2008), whose shifts were 0.25 to 0.6 V in size (Sivasubramani et al., VLSI Symposium 2007).", "limits": "There is no silicon channel, gate metal or fixed charge, and the layer was put at the interface by hand. The potentials have no explicit long-range electrostatics. PET-MAD's energies favour large dipoles more than r²SCAN's do, so it probably exaggerates differences between layers. The slab's free faces can set its gap. The melt's height is fixed by an assumed volume for each oxide, which the added thickness mostly repeats.", "note": "This is one small glass. Its step scatters from glass to glass by 0.6 to 1.2 V, depending on the layer, so only the mean of many is a prediction. A state's shares are as the DFT code divides it among the atoms, and another division would give other shares.", "zero_of_the_shifts": "The blank only adds HfO₂ to HfO₂, which should shift nothing, yet its vacuum step lies 0.26 ± 0.05 V from that of the stack with no layer, for an unknown cause. So the zero of these shifts is unsure by about that much, and those from the blank were mostly more negative than the measured ones.", "threshold_shift_of_all_cells_V": {"mean": -0.976, "standard_error": 0.083, "cells": 127, "mean_from_the_stack_with_no_layer": -0.716}, "r2SCAN": {"vacuum_step_hafnia_less_silica_eV": -0.433, "slab_gap_eV": 4.294, "highest_filled_state_shares": {"O": 0.95, "Si": 0.01, "Hf": 0.03, "Sr": 0.01, "La": 0.01}, "lowest_empty_state_shares": {"O": 0.43, "Si": 0.02, "Hf": 0.53, "Sr": 0.01, "La": 0.01}, "threshold_shift_V": -0.341, "largest_force_left_eV_per_angstrom": 0.116, "dopants": {"La": {"effective_coordination_number": 5.62, "oxygen_bond_angstrom": 2.421, "share_of_its_oxygens_on_Si": 0.24, "share_of_its_oxygens_on_Hf": 0.76}, "Sr": {"effective_coordination_number": 4.47, "oxygen_bond_angstrom": 2.474, "share_of_its_oxygens_on_Si": 0.62, "share_of_its_oxygens_on_Hf": 0.5}}, "Si_O_Si_bridges": 44, "oxygens_on_one_Si": 8, "O_O_bonds": 0}, "structure_from_the_learned_potentials": {"cell_angstrom": [10.5, 10.5, 29.0], "elements": "O O O O O O Si O O O O Si O Si O O O O O O Si Si O O O Si O O Si Si O O Si O O O Si Si O O O Si O Si O Si O O O O O Si Si Si O O Si Si O Si O Si O Si O O O Si O O O Si O O O Hf O O O Hf Hf Hf O O O Hf Hf O O O O O O O O O O O Hf O O Hf O Hf O Hf O O Hf Hf O O Hf O O Hf Hf Hf O O O O O Hf Hf Hf O O O O O O Hf O O O Hf Hf O O Hf Hf O O O O O Sr O O O O Sr La La O La Sr La Sr O O", "tags": "100011010110110101000100011010111101001101001011100110001101101100100010121122221211212212122221111112212112212121122112222121111212211211122212111111111111111111", "positions_angstrom": [[0.813, 5.471, 12.414], [0.661, 9.747, 8.05], [6.392, 0.08, 5.785], [7.056, 6.276, 7.675], [9.408, 1.059, 11.869], [6.707, 4.589, 9.808], [3.548, 4.322, 8.297], [2.367, 2.934, 15.119], [1.014, 5.761, 5.427], [1.813, 9.273, 10.477], [5.73, 8.279, 13.561], [2.032, 4.522, 5.726], [2.906, 6.7, 11.596], [6.71, 10.0, 9.739], [0.21, 8.219, 5.932], [8.756, 2.144, 9.372], [8.786, 9.761, 6.775], [3.685, 5.448, 9.424], [6.623, 9.384, 8.2], [3.448, 2.837, 8.944], [7.683, 5.137, 8.606], [5.44, 9.281, 12.355], [4.848, 4.446, 7.328], [6.923, 8.059, 5.85], [3.56, 4.6, 5.074], [10.385, 5.941, 9.381], [5.099, 5.348, 11.74], [0.083, 6.417, 7.839], [1.51, 10.289, 9.28], [8.781, 2.547, 7.8], [6.122, 8.935, 10.899], [2.792, 4.066, 11.44], [2.147, 9.513, 12.042], [3.741, 9.502, 12.193], [0.452, 0.403, 5.672], [0.656, 2.894, 12.326], [10.4, 6.648, 6.229], [6.131, 1.59, 6.353], [0.588, 4.52, 9.969], [9.274, 6.532, 14.233], [1.228, 3.154, 5.277], [1.144, 4.148, 11.461], [7.602, 1.926, 6.912], [0.953, 1.858, 6.238], [0.495, 7.05, 10.399], [5.069, 4.354, 5.721], [8.81, 5.84, 9.571], [5.938, 0.847, 9.972], [6.44, 3.133, 12.069], [2.431, 1.623, 6.848], [10.278, 2.245, 7.292], [0.212, 1.378, 12.854], [9.344, 0.897, 10.234], [3.51, 1.493, 8.04], [5.62, 2.829, 5.401], [5.017, 1.381, 7.506], [8.153, 5.409, 13.949], [6.591, 4.591, 11.476], [8.871, 6.285, 5.742], [3.678, 5.404, 11.024], [0.466, 0.891, 9.879], [7.275, 6.494, 6.084], [7.604, 5.494, 12.362], [1.295, 6.919, 11.794], [2.263, 4.556, 7.338], [8.531, 4.134, 7.668], [8.378, 10.134, 9.966], [10.399, 9.663, 6.605], [6.222, 5.468, 5.329], [3.064, 0.186, 8.849], [1.25, 8.268, 12.709], [7.186, 9.444, 6.664], [9.267, 6.877, 18.177], [4.076, 10.294, 23.913], [0.732, 9.14, 15.858], [0.431, 5.607, 18.498], [9.313, 2.648, 21.912], [7.573, 7.854, 23.868], [7.578, 10.297, 23.916], [5.824, 3.895, 23.496], [5.915, 2.64, 19.765], [7.575, 1.237, 22.391], [10.114, 4.777, 16.912], [7.587, 1.447, 20.267], [4.074, 2.601, 23.863], [2.529, 8.05, 19.776], [4.079, 6.481, 22.39], [9.326, 0.117, 22.102], [2.409, 6.831, 18.07], [4.073, 5.044, 23.921], [3.989, 8.371, 15.464], [2.319, 2.641, 21.911], [0.579, 5.041, 23.926], [9.321, 7.895, 21.91], [5.828, 0.118, 22.099], [3.976, 6.631, 20.229], [2.705, 1.794, 18.03], [5.545, 9.572, 17.356], [3.957, 5.327, 18.396], [7.56, 6.69, 20.326], [2.079, 4.381, 18.719], [5.828, 9.146, 23.488], [5.822, 2.645, 21.908], [3.864, 2.389, 16.19], [7.574, 5.046, 23.925], [9.148, 8.111, 19.72], [7.41, 3.733, 19.031], [0.569, 2.599, 23.866], [9.323, 3.896, 23.5], [4.092, 0.088, 18.336], [5.827, 5.366, 22.106], [4.022, 1.366, 20.255], [7.576, 6.484, 22.396], [3.572, 0.305, 16.292], [5.808, 0.214, 13.01], [2.329, 9.143, 23.488], [0.58, 6.478, 22.393], [5.346, 9.998, 15.282], [4.335, 3.921, 19.764], [2.335, 7.89, 21.904], [7.568, 2.603, 23.868], [4.083, 7.852, 23.861], [9.327, 5.369, 22.113], [2.273, 8.007, 16.285], [4.075, 1.232, 22.388], [9.242, 2.65, 19.687], [9.358, 1.851, 17.879], [7.339, 9.08, 19.488], [9.787, 9.641, 18.641], [0.584, 7.849, 23.86], [10.066, 4.426, 19.729], [2.327, 5.363, 22.103], [9.326, 9.148, 23.493], [0.645, 1.746, 20.152], [0.631, 7.12, 20.133], [0.577, 10.29, 23.919], [5.899, 7.746, 19.742], [2.45, 2.713, 19.796], [5.673, 6.474, 18.175], [2.324, 0.115, 22.1], [0.575, 1.231, 22.393], [2.325, 3.895, 23.496], [4.472, 4.271, 16.82], [5.828, 7.894, 21.904], [2.262, 9.425, 18.288], [8.833, 3.952, 14.204], [4.302, 9.125, 19.803], [7.552, 1.865, 13.903], [2.062, 6.33, 15.318], [6.924, 5.556, 15.037], [1.528, 0.421, 12.545], [7.396, 10.107, 15.476], [4.581, 1.778, 11.568], [7.715, 5.3, 17.31], [0.715, 0.522, 17.236], [5.545, 1.598, 18.122], [7.637, 0.138, 17.802], [9.329, 8.874, 14.433], [0.608, 4.489, 14.895], [4.685, 6.289, 14.451], [10.163, 1.199, 14.321], [5.386, 1.647, 15.146]]}, "structure_after_r2SCAN": {"cell_angstrom": [10.5, 10.5, 29.0], "elements": "O O O O O O Si O O O O Si O Si O O O O O O Si Si O O O Si O O Si Si O O Si O O O Si Si O O O Si O Si O Si O O O O O Si Si Si O O Si Si O Si O Si O Si O O O Si O O O Si O O O Hf O O O Hf Hf Hf O O O Hf Hf O O O O O O O O O O O Hf O O Hf O Hf O Hf O O Hf Hf O O Hf O O Hf Hf Hf O O O O O Hf Hf Hf O O O O O O Hf O O O Hf Hf O O Hf Hf O O O O O Sr O O O O Sr La La O La Sr La Sr O O", "tags": "100011010110110101000100011010111101001101001011100110001101101100100010121122221211212212122221111112212112212121122112222121111212211211122212111111111111111111", "positions_angstrom": [[0.84, 5.484, 12.324], [0.661, 9.747, 8.05], [6.392, 0.08, 5.785], [7.056, 6.276, 7.675], [9.475, 1.026, 11.892], [6.654, 4.579, 9.732], [3.548, 4.322, 8.297], [2.534, 3.188, 14.716], [1.014, 5.761, 5.427], [1.821, 9.274, 10.46], [5.86, 8.295, 13.48], [2.032, 4.522, 5.726], [2.879, 6.764, 11.505], [6.723, 10.017, 9.727], [0.21, 8.219, 5.932], [8.769, 2.147, 9.378], [8.786, 9.761, 6.775], [3.693, 5.498, 9.365], [6.623, 9.384, 8.2], [3.448, 2.837, 8.944], [7.683, 5.137, 8.606], [5.479, 9.263, 12.282], [4.848, 4.446, 7.328], [6.923, 8.059, 5.85], [3.56, 4.6, 5.074], [10.367, 5.972, 9.376], [5.105, 5.458, 11.678], [0.083, 6.417, 7.839], [1.515, 10.292, 9.274], [8.781, 2.547, 7.8], [6.153, 8.915, 10.835], [2.837, 4.125, 11.365], [2.185, 9.519, 12.018], [3.777, 9.448, 12.147], [0.452, 0.403, 5.672], [0.708, 2.892, 12.134], [10.4, 6.648, 6.229], [6.131, 1.59, 6.353], [0.629, 4.571, 9.886], [9.324, 6.622, 13.956], [1.228, 3.154, 5.277], [1.194, 4.186, 11.364], [7.602, 1.926, 6.912], [0.953, 1.858, 6.238], [0.425, 7.106, 10.393], [5.069, 4.354, 5.721], [8.797, 5.833, 9.572], [5.944, 0.857, 9.97], [6.397, 3.211, 12.01], [2.431, 1.623, 6.848], [10.278, 2.245, 7.292], [0.317, 1.443, 12.808], [9.365, 0.904, 10.246], [3.51, 1.493, 8.04], [5.62, 2.829, 5.401], [5.017, 1.381, 7.506], [8.21, 5.487, 13.705], [6.559, 4.651, 11.389], [8.871, 6.285, 5.742], [3.686, 5.484, 10.966], [0.478, 0.899, 9.865], [7.275, 6.494, 6.084], [7.628, 5.581, 12.146], [1.274, 6.963, 11.76], [2.263, 4.556, 7.338], [8.531, 4.134, 7.668], [8.395, 10.146, 9.975], [10.399, 9.663, 6.605], [6.222, 5.468, 5.329], [3.064, 0.186, 8.849], [1.252, 8.307, 12.677], [7.186, 9.444, 6.664], [9.271, 7.242, 17.781], [4.018, 10.625, 23.512], [0.662, 9.317, 15.477], [0.39, 5.926, 18.156], [9.254, 2.979, 21.51], [7.514, 8.185, 23.466], [7.52, 10.628, 23.515], [5.765, 4.226, 23.094], [5.85, 2.958, 19.381], [7.516, 1.568, 21.99], [10.037, 5.055, 16.628], [7.532, 1.773, 19.866], [4.015, 2.932, 23.462], [2.466, 8.351, 19.408], [4.02, 6.812, 21.989], [9.267, 0.448, 21.701], [2.334, 7.11, 17.727], [4.014, 5.376, 23.52], [3.94, 8.581, 15.184], [2.26, 2.972, 21.509], [0.52, 5.372, 23.524], [9.262, 8.226, 21.509], [5.769, 0.449, 21.697], [3.929, 6.947, 19.83], [2.636, 2.075, 17.632], [5.503, 9.768, 17.185], [3.902, 5.636, 18.038], [7.478, 7.017, 19.88], [2.025, 4.667, 18.302], [5.769, 9.478, 23.087], [5.763, 2.976, 21.506], [3.955, 2.64, 15.882], [7.515, 5.377, 23.524], [9.103, 8.437, 19.351], [7.353, 4.033, 18.672], [0.51, 2.93, 23.465], [9.264, 4.227, 23.099], [4.01, 0.372, 18.035], [5.768, 5.697, 21.705], [3.956, 1.681, 19.856], [7.517, 6.816, 21.994], [3.608, 0.551, 15.969], [5.81, 0.223, 12.899], [2.271, 9.474, 23.087], [0.521, 6.81, 21.992], [5.337, 10.172, 15.08], [4.272, 4.228, 19.388], [2.276, 8.221, 21.502], [7.509, 2.934, 23.467], [4.024, 8.183, 23.46], [9.268, 5.7, 21.712], [2.198, 8.198, 15.924], [4.017, 1.563, 21.987], [9.208, 2.974, 19.309], [9.335, 2.164, 17.507], [7.324, 9.448, 19.232], [9.736, 9.954, 18.256], [0.525, 8.18, 23.459], [10.026, 4.749, 19.387], [2.268, 5.694, 21.702], [9.268, 9.479, 23.092], [0.59, 2.054, 19.773], [0.568, 7.426, 19.774], [0.518, 10.621, 23.518], [5.83, 8.146, 19.316], [2.379, 3.017, 19.39], [5.578, 6.833, 17.766], [2.265, 0.446, 21.698], [0.516, 1.562, 21.992], [2.266, 4.226, 23.095], [4.476, 4.583, 16.466], [5.77, 8.225, 21.502], [2.221, 9.701, 17.905], [8.913, 4.036, 13.886], [4.194, 9.458, 19.53], [7.62, 1.977, 13.748], [2.061, 6.476, 15.032], [6.989, 5.623, 14.793], [1.613, 0.456, 12.51], [7.399, 10.296, 15.283], [4.562, 1.82, 11.591], [7.66, 5.674, 17.074], [0.657, 0.768, 16.79], [5.456, 1.917, 17.73], [7.601, 0.488, 17.539], [9.158, 8.917, 14.21], [0.615, 4.582, 14.714], [4.695, 6.35, 14.385], [10.339, 1.449, 14.309], [5.447, 1.854, 14.852]]}, "run_times": ["melt and quench of 2 cells with the learned potential PET-MAD, 64 runs (162 atoms): 2,197 to 5,242 s each on 4 vCPUs (AMD EPYC, Intel Xeon).", "r²SCAN relaxation, 128 runs (162 atoms): 117 to 1,333 s each on 16 vCPUs (AMD EPYC, Intel Xeon).", "HSE06 single point, 4 runs (162 atoms): 443 to 691 s each on 16 vCPUs (AMD EPYC)."]}